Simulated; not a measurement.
{"formula": "Cs3Nd2ErS6", "space_group": "C2/m", "property": "relaxed structure and formation energy", "method": {"name": "r²SCAN+rVV10", "program": "our DFT code"}, "notes": ["A learned potential took the relaxation's first steps, and DFT finished it. No distortion of lower symmetry was looked for, except any that an order of spins or orbitals brings, so the crystal may be unstable against one.", "The hull is built from a list of measured and predicted phases of these elements, in the same method. Most of those were relaxed by a learned potential and then loosely by DFT, which in a few left the potential's cell as it was.", "A label such as Cs1 counts that element's sites, in the structure's order.", "The formation energy is relative to bcc Cs, double hcp Nd, hcp Er (taken without spin, though weak 5d moments would lower that metal by about 20 meV per atom in r²SCAN with 4f frozen) and orthorhombic S₈.", "Our list of phases has no other structure of this formula, so none was compared.", "Nd and Er are calculated as trivalent, with their 4f electrons held in the core, so those moments and levels are left out. Their PAW files are pslibrary's, regenerated with an added f projector that was set by agreement with VASP.", "Holding 4f in the core leaves false steps in formation energy from one lanthanide to the next. The energy above the hull mostly cancels these steps. A frozen 4f shell overstates the lanthanides' contraction. In our r²SCAN tests against measured cells, insulators' volumes were typically 2% too large with Pr or Nd and 1 to 2% too small with Dy to Tm, against 0.5% too large with Y, La or Lu.", "The gap in r²SCAN+rVV10 is usually too narrow, but the 4f levels that are left out, above all Pr's and Tb's, can really lie inside a wide gap, and make the real one narrower still."], "values": {"formation_energy_eV_per_atom": -2.143, "energy_above_hull_meV_per_atom": 8, "band_gap_eV": 2.4, "gap_is_direct": false, "least_direct_gap_eV": 2.66, "density_g_per_cm3": 4.85, "volume_Å3_per_atom": 29.89, "magnetic_order_without_4f_moments": "none", "dimensions_of_bonding": 3, "is_polar": false, "nearest_neighbours_Å": {"Er–S": 2.75, "Nd–S": 2.86, "Cs–S": 3.45}, "neighbours": {"Cs1": "6 S (4 at 3.45 and 2 at 3.53 Å)", "Cs2": "6 S (2 at 3.45, 2 at 3.46 and 2 at 3.52 Å)", "Nd": "6 S at 2.86 Å [NdS₆ octahedron, angles 83 to 95°]", "Er": "6 S (4 at 2.75 and 2 at 2.76 Å) [ErS₆ octahedron, angles 87 to 93°]", "S1": "1 Er at 2.76 Å, 2 Nd at 2.86 Å and 3 Cs (2 at 3.46 and 1 at 3.53 Å)", "S2": "1 Er at 2.75 Å, 2 Nd at 2.86 Å and 3 Cs (2 at 3.45 and 1 at 3.52 Å)"}, "lowest_mixture_of_other_formulas": [{"formula": "CsNdS2", "space_group": "P6_3/mmc", "share_of_atoms": 0.667, "formation_energy_eV_per_atom": -2.136, "structure_is_from": "the Materials Project"}, {"formula": "CsErS2", "space_group": "P6_3/mmc", "share_of_atoms": 0.333, "formation_energy_eV_per_atom": -2.178, "structure_is_by_analogy": true}], "energy_above_that_mixture_meV_per_atom": 8}, "structure": {"cell": {"a": 7.176, "b": 12.43, "c": 8.391, "beta": 106.56}, "sites": [["Cs", "2a", 0, 0, 0], ["Cs", "4g", 0, 0.3313, 0], ["Nd", "4h", 0, 0.1665, 0.5], ["Er", "2d", 0, 0.5, 0.5], ["S", "4i", 0.2402, 0, 0.6866], ["S", "8j", 0.223, 0.339, 0.6857]], "relaxed_in": "r²SCAN+rVV10", "before_relaxation": {"source": "a calculated one from the Alexandria database", "space_group": "C2/m", "cell": {"a": 7.261, "b": 12.576, "c": 8.44, "beta": 106.67}, "sites": [["Cs", "2a", 0, 0, 0], ["Cs", "4g", 0, 0.332, 0], ["Nd", "4h", 0, 0.1666, 0.5], ["Er", "2d", 0, 0.5, 0.5], ["S", "4i", 0.2387, 0, 0.6848], ["S", "8j", 0.2229, 0.3385, 0.6841]]}}, "notes_on_the_results": {"notes": ["Through its 6 S, Nd shares edges with 3 Nd and 3 Er. Through its 6 S, Er shares edges with 6 Nd. That count leaves out Cs.", "No moments survive from a start with parallel spins.", "The band gap is indirect, from Γ to the zone-boundary point k = (0, 1, 0). The least direct gap lies at a point near k = (0.5, 0.39, −0.5). Here k is in the reciprocal axes of the conventional cell."], "on_the_method": {"known_error": "On compounds with a large volume per atom in our tests, it missed measured formation enthalpies by 0.06 eV per atom and volumes by 1.7% on average. Its competing phases and elements may have used any of our builds. Put on one zero, their energies agreed within 0.13 meV per atom in nine of ten, but about one magnetic run in fifty ended in another state."}}, "run_times": {"relaxation_and_ground_state": ["The learned potential PET-OMat, first guess at the structure, which DFT may not use (12 atoms): 7 s on 4 vCPUs (Intel Xeon).", "Our DFT code, r²SCAN+rVV10 single point (12 atoms, 24 k-points, spin-polarised): 9 s on 4 vCPUs (AMD EPYC).", "Our DFT code, r²SCAN+rVV10 single point (12 atoms, 108 k-points): 21 s on 16 vCPUs (Intel Xeon).", "Our DFT code, r²SCAN+rVV10 relaxation (12 atoms, 24 k-points, 4 steps): 9 s on 16 vCPUs (Intel Xeon).", "Our DFT code, r²SCAN+rVV10 single point with band energies, 3 runs (12 atoms, 30 k-points): from 8 s (bands at 36 k-points) to 12 s (bands at 77 k-points) on 16 vCPUs (Intel Xeon), summing to 30 s.", "Together these used 17 vCPU-minutes."]}}